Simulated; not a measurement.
{"property": "capture of carriers at a defect's level", "host": "monoclinic HfO₂", "formula": "HfO2", "space_group": "P2_1/c", "defect": "F on a site of O next to La on a site of Hf", "symbol": "F_O–La_Hf", "level": "(-1/-2)", "lies_on": "site 2 of O's 2 kinds (3 Hf at a mean 2.08 Å in the crystal)", "method": "Every value is calculated by DFT, and not measured, in our plane-wave PAW DFT code. Each is under its method's name: the screened hybrid HSE06; DD-r²SCAN, which is r²SCAN with a share of 1/ε∞ = 0.22 of unscreened exact exchange; the middle-range hybrid HISS; or plain r²SCAN, whose gap is too narrow. The cell has 144 sites, on r²SCAN's lattice, with one mean-value k-point and smooth cutoffs centred on 510 eV (HSE06 and HISS) and 570 eV (DD-r²SCAN and r²SCAN). Each charge's start came from a search of many sites, shapes and spins in r²SCAN and HSE06, on an earlier build. HSE06 relaxed those starts. To find two states that a downhill path joins, one charge's structure is then given the other charge and relaxed. Each method relaxed both states at those spins, and followed each along the line through the minima, with closed shells kept unpolarised. Lower electronic states were searched for at both minima's structures, and not at the other points. The points take a looser SCF tolerance than the default, which moved a test's energy by under 0.2 meV. Where the carrier leaves its orbital on the defect, the difference of the two curves is extended as a straight line. Levels have Kumagai and Oba's correction (Phys. Rev. B 89, 195205), and count from that method's own band edges. The ions beyond the cell are added, as a second vibration that a point charge displaces, to the relaxation energies, Huang–Rhys factors, light, barriers and cross-sections. Cross-sections follow Alkauskas, Yan and Van de Walle (Phys. Rev. B 90, 075202), on each method's anharmonic curves. All take HSE06's electron–phonon coupling with the bands within 26 meV of the edge, uncorrected for the cell's charge, and a point charge's Sommerfeld factor at HSE06's harmonic mean mass. That analysis is by our own code. There is no spin–orbit coupling, dispersion term, vibrational entropy or narrowing of the gap by vibrations.", "lab_check": {"result": "This kind missed most of the marks that were set before it was compared with measurements. Only its levels passed. The figures are HSE06's, mostly for Si, Ge and GaN, and no gate oxide or silicon nitride was checked.", "levels": "Passed in HSE06 and DD-r²SCAN, and missed in the other two. 55 of 57 were found, and missed by 0.13 eV on average (10% of the gap), and by up to 0.67. DD-r²SCAN's missed by 0.13, HISS's by 0.18 and r²SCAN's by 0.28. Differences within a host missed by 0.14 eV, which is 90% of their mean size, though those over 0.2 eV had the right sign in 93% of pairs. The only three in oxides (Ga₂O₃ and ZnO) were all about 0.4 eV too shallow (34 to 71% of their depth). HSE06's gaps of GaN and AlN are 8% too narrow, and the other hybrids' 5 to 16% too wide. Oxides' gaps may be further off.", "relaxation_energies": "Missed. 20 were too large by 0.17 eV on average (53% of the measured mean), as an offset and not a factor, and the other hybrids' were larger still. In GaN about 0.07 eV of that comes from how the measured ones are defined. Changes within a host were good to 28%, and those over 0.1 eV had the right sign in 96% of pairs. Ten phonon energies were 37% too low, largely as they leave out the ions beyond the cell.", "light": "Missed. All 16 energies were too low, by 0.45 eV on average (17%; DD-r²SCAN's missed by 12% and HISS's by 11%) and by up to 1.3 in ZnO, though changes over 0.2 eV within a host all had the right sign. Ten widths in GaN were within 11% on average, but their order was unreliable.", "cross_sections": "Missed badly. 30 of 44 got a value. The 16 that release under three times their relaxation energy were off by a median factor of 10, and by up to 10⁵. The other 14 were off by a median factor of about 6,000, and by up to 10¹⁰ or more, nearly all too low, as were all 7 at attractive centres.", "barriers": "Missed. The cross-sections' own had a value for only 11, which missed by 0.02 eV on average, or as much as their size. Of the 16 classical barriers on the curves, 8 were under 0.1 eV, and the rest were 0.12 to 2.3 eV. So a high barrier or a small cross-section here doesn't show that the real capture is slow."}, "known_error": "A random sample, of 69 levels of 25 defects, was repeated in HSE06 in a cell about twice as large, at one k-point. In gaps over 2 eV the levels moved by 0.3% of the gap on average, the relaxation energies by 1.5% of their mean and the barriers by 5% of theirs. In narrower gaps those were 1.3%, 7% and 27%, the last mostly in a few cases. Cross-sections typically moved under twofold, but at worst by over 10⁵ (in Ge). By the later, fuller set of those repeats, about one in nine distances between the minima, and one in seven Huang–Rhys factors, moved by 10% or more. Searching 26 crossings in all coordinates changed their barriers by about 20% of their mean, and lowered 5 by over 0.1 eV. In a small cell, VASP's HSE06 repeated 172 sums of the two relaxation energies to 0.3% of their mean in the wider gaps, and to 0.5% in the narrower. In one more it ended in another electronic state, and was 55% higher. A barrier that rests on an extended curve is rough. Searching 61 defects again, with three times the random moves, found a lower state at 7 of their 183 stable charges (4%).", "definitions": "Q is the mass-weighted distance along the straight line from the higher charge's minimum (x = 0) to the lower's (x = 1). A charge's relaxation energy is its energy at the other's structure above its own minimum. Its phonon energy is from the cell's curvature along Q about that minimum, and its Huang–Rhys factor counts the phonons in its relaxation. A barrier on the curves is the least classical energy at which the two states meet, with the carrier at its band's edge. Tunnelling or a crossing off the line can make a real activation energy far lower, and a repulsive centre's field adds to it. Marcus's is (released − λ)²/4λ, for the mean relaxation energy λ, where the two are within twofold. A capture is inverted if it releases more than the final charge's relaxation energy. Light's energies are vertical ones, between the level and that band's edge. They're given where they lie in the gap and both charges keep the carrier on the defect, and don't show that it glows. A width is at half height, for a Gaussian. It takes one vibration along the line for all those in the cell, and so is narrower than they would give wherever soft and stiff ones both take part. A cross-section is for direct capture by many phonons alone, into one final structure, and is the coefficient over √(3kT/m), with the density-of-states mass. It leaves out capture through excited or hydrogen-like states, other vibrations, Auger capture and light, so a real one can be far larger. The carrier is taken to be in its band, though many oxides trap holes by themselves. A host's atom between the sites, with an empty site beside it, has sometimes just swung aside by about 1 Å, with its bonds whole. A small v is a vacancy.", "notes_with_values_in_HSE06_unless_they_name_another_method": ["In this host HSE06 traps a hole with no defect, about 0.11 eV from its band's edge. So a defect binds one only by as much as its level is deeper than that.", "Some of these results are doubtful; see the notes after them."], "band_gap_eV": {"HSE06": 5.72, "DD-r²SCAN": 6.58, "HISS": 6.58, "r²SCAN": 4.59}, "level_above_valence_band_eV": {"HSE06": 5.35, "DD-r²SCAN": 5.89, "HISS": 6.1, "r²SCAN": 4.51}, "distance_between_the_minima_u½Å": {"HSE06": 3.63, "DD-r²SCAN": 3.71, "HISS": 3.74, "r²SCAN": 3.5}, "longest_move_of_an_atom_Å": {"HSE06": 0.37, "DD-r²SCAN": 0.37, "HISS": 0.38, "r²SCAN": 0.35}, "part_of_each_relaxation_energy_from_ions_beyond_the_cell_eV": 0.28, "states": [{"charge": -1, "net_spin_μB": 1, "structure_in_HSE06": "One F lies 0.78 Å from a 3-fold site of O, with 2 Hf at 2.08 to 2.27 Å, 1 La at 2.34 Å and 3 O at 2.37 to 2.54 Å. One La lies on a 7-fold site of Hf, with 6 O at 2.22 to 2.46 Å and 1 F at 2.34 Å. Those two atoms are 2.34 Å apart.", "relaxation_energy_eV": {"HSE06": 0.93, "DD-r²SCAN": 0.95, "HISS": 0.99, "r²SCAN": 0.84}, "phonon_energy_meV": {"HSE06": 18, "DD-r²SCAN": 19, "HISS": 19, "r²SCAN": 18}, "Huang_Rhys_factor": {"HSE06": 38.0, "DD-r²SCAN": 39.0, "HISS": 40.0, "r²SCAN": 35.0}}, {"charge": -2, "net_spin_μB": 0, "structure_in_HSE06": "One F lies between the sites, with 3 Hf at 2.07 to 2.74 Å, 3 O at 2.30 to 2.68 Å and 1 La at 2.42 Å. One La lies 0.30 Å from a 7-fold site of Hf, with 6 O at 2.23 to 2.53 Å and 1 F at 2.42 Å. A 3-fold site of O is empty, 1.14 Å from the F and 1.81 Å from the La. Those two atoms are 2.42 Å apart.", "relaxation_is_a_rough_one_from_an_extended_curve_in": "r²SCAN", "relaxation_energy_eV": {"HSE06": 0.89, "DD-r²SCAN": 0.93, "HISS": 0.97, "r²SCAN": 0.77}, "phonon_energy_meV": {"HSE06": 23, "DD-r²SCAN": 23, "HISS": 24, "r²SCAN": 22}, "Huang_Rhys_factor": {"HSE06": 29.0, "DD-r²SCAN": 31.0, "HISS": 32.0, "r²SCAN": 25.0}}], "electron_capture": {"reaction": "F_O–La_Hf(-1) + e⁻ → F_O–La_Hf(-2)", "centre": "repulsive", "energy_released_eV": {"HSE06": 0.37, "DD-r²SCAN": 0.69, "HISS": 0.48, "r²SCAN": 0.07}, "barrier_on_the_curves_eV": {"HSE06": 0.09, "DD-r²SCAN": 0.02, "HISS": 0.07}, "Marcus's_barrier_eV": {"HSE06": 0.08, "DD-r²SCAN": 0.02, "HISS": 0.06, "r²SCAN": 0.17}, "absorbed_light_that_frees_the_carrier_eV": {"HSE06": 1.3, "DD-r²SCAN": 1.64, "HISS": 1.47, "r²SCAN": 0.91}, "direct_multiphonon_cross_section_at_300_K_cm²": {"HSE06": 5.4e-18, "DD-r²SCAN": 1e-16, "HISS": 1.1e-17, "r²SCAN": 1.3e-19}, "its_range_among_the_hybrids_in_decades": 1.3, "in_HSE06": {"coupling_eV_per_u½Å": 0.023, "coupling_taken_at": "F_O–La_Hf(-2)", "Sommerfeld_factor_at_300_K": 0.009, "coefficient_at_300_K_cm³_per_s": 5.1e-11, "cross_section_cm²": {"150 K": 3.7e-19, "450 K": 1.8e-17}, "its_activation_energy_near_300_K_eV": 0.09}}, "hole_capture": {"reaction": "F_O–La_Hf(-2) + h⁺ → F_O–La_Hf(-1)", "centre": "attractive", "energy_released_eV": {"HSE06": 5.35, "DD-r²SCAN": 5.89, "HISS": 6.1, "r²SCAN": 4.51}, "barrier_on_the_curves_eV": {"HSE06": "over 2.5", "DD-r²SCAN": "over 2.5", "HISS": "over 2.5", "r²SCAN": "over 2.5"}, "Marcus's_barrier_eV": {"HSE06": "over 2.5", "DD-r²SCAN": "over 2.5", "HISS": "over 2.5", "r²SCAN": "over 2.5"}, "emitted_light_eV": {"HSE06": 4.42, "DD-r²SCAN": 4.94, "HISS": 5.11, "r²SCAN": 3.67}, "its_width_at_0_K_eV": {"HSE06": 0.46, "DD-r²SCAN": 0.46, "HISS": 0.47, "r²SCAN": 0.44}, "doubts_on_the_cross_section": "In HSE06 the capture releases over three times its relaxation energy, where one vibration gives far too little, and other routes usually take over. The coupling along the line is very weak, as it is where symmetry forbids it, so other vibrations, or a band just past the edge, may carry the capture. An attractive centre often captures much faster through its hydrogen-like states.", "direct_multiphonon_cross_section_at_300_K_cm²": {"HSE06": "under 1e-24", "DD-r²SCAN": "under 1e-24", "HISS": "under 1e-24", "r²SCAN": "under 1e-24"}, "in_HSE06": {"coupling_eV_per_u½Å": 0.0011, "coupling_taken_at": "F_O–La_Hf(-2)", "Sommerfeld_factor_at_300_K": 30.0}}, "agreement_between_methods": {"the_level_lies": {"in the gap's upper half": "HSE06, DD-r²SCAN, HISS and r²SCAN"}, "the_lower_barrier_on_the_curves_is": {"the electron's": "HSE06, DD-r²SCAN, HISS and r²SCAN"}, "the_electron's_capture_is": {"not inverted": "HSE06, DD-r²SCAN, HISS and r²SCAN"}, "the_hole's_capture_is": {"inverted": "HSE06, DD-r²SCAN, HISS and r²SCAN"}, "range_of_λ_among_the_hybrids_as_percent_of_its_mean": 8}, "atoms_in_HSE06": {"orbital_that_takes_the_carrier": "By Löwdin's projections at x = 0.5 and one k-point, which can make like atoms differ, it has 25% on Hf1 (mostly d), 14% on Hf4 (mostly d), 12% on Hf2 (mostly d), 11% on La1 (mostly d) and 10% on Hf5 (mostly d), and 5% on the half of the atoms that is furthest from the defect.", "bonds_and_near_distances_that_change_most_Å_from_-1_to_-2": ["Hf3–F1 3.074 → 2.739", "O10–La1 3.522 → 3.341", "Hf2–F1 2.271 → 2.393", "O5–La1 2.411 → 2.527", "O11–Hf6 2.255 → 2.153", "F1–La1 2.339 → 2.417"], "columns": "atom | place at x = 0, in Å from the defect's middle | move to x = 1, in Å | moments at x = 0 and 1, in μB | Bader charges likewise", "nearest_atoms": ["F1 | -0.73 -0.82 -0.40 | 0.15 -0.31 -0.12 | 0.04 0.00 | -0.84 -0.84", "La1 | 0.73 0.82 0.40 | -0.13 -0.07 0.04 | 0.06 0.00 | 2.17 2.07", "Hf1 | -2.15 -1.73 0.83 | 0.05 0.05 -0.05 | 0.30 0.00 | 2.50 2.23", "O1 | -0.36 2.62 1.07 | 0.03 0.06 -0.02 | 0.01 0.00 | -1.35 -1.35", "Hf2 | -1.69 0.46 -2.01 | 0.00 0.00 0.10 | 0.03 0.00 | 2.75 2.54", "O2 | 1.60 -0.74 1.86 | 0.01 -0.02 0.01 | 0.00 0.00 | -1.40 -1.40", "O3 | -0.01 1.55 -1.72 | -0.01 0.00 0.04 | 0.00 0.00 | -1.35 -1.35", "O4 | -0.41 -0.98 -2.73 | 0.02 0.06 -0.06 | 0.00 0.00 | -1.35 -1.35", "O5 | 2.46 2.06 -0.74 | -0.03 -0.02 0.02 | 0.00 0.00 | -1.40 -1.41", "O6 | 2.02 2.00 2.06 | -0.02 -0.02 -0.01 | 0.00 0.00 | -1.40 -1.41", "O7 | 2.04 -0.78 -0.95 | 0.01 0.01 0.01 | 0.00 0.00 | -1.39 -1.39", "O8 | -3.18 -0.65 -0.92 | -0.07 -0.04 -0.03 | 0.03 0.00 | -1.43 -1.45", "O9 | -0.37 -2.85 1.10 | -0.01 -0.07 0.04 | 0.00 0.00 | -1.36 -1.35", "O10 | -1.27 -1.05 2.61 | 0.03 0.01 -0.03 | 0.04 0.00 | -1.41 -1.40", "Hf3 | 1.26 -2.14 -2.33 | -0.03 0.02 0.01 | 0.00 0.00 | 2.77 2.77", "O11 | -2.67 2.02 -0.69 | -0.07 0.11 -0.04 | 0.02 0.00 | -1.43 -1.43", "Hf4 | -4.20 0.86 0.32 | 0.06 0.00 -0.01 | 0.14 0.00 | 2.70 2.64", "Hf5 | -2.48 0.46 3.31 | 0.01 0.00 -0.04 | 0.11 0.00 | 2.71 2.71", "Hf6 | -3.86 3.06 -2.30 | 0.00 0.01 0.00 | 0.01 0.00 | 2.76 2.76"]}, "curves_in_HSE06": {"columns": "x | Q in u½Å | the cell's energy in eV above its own minimum, of F_O–La_Hf(-1) | of F_O–La_Hf(-2). Brackets mark a point that the curve leaves out, as one charge's electrons are changing their state there or before it, and a dash one that wasn't obtained.", "points": ["-2.04 | -7.39 | 2.626 | –", "-1.53 | -5.57 | 1.416 | –", "-1.05 | -3.82 | 0.630 | (1.387)", "-0.50 | -1.82 | 0.133 | (0.945)", "0.00 | 0.00 | 0.000 | 0.602", "0.25 | 0.91 | 0.034 | 0.384", "0.50 | 1.81 | 0.144 | 0.187", "0.75 | 2.72 | 0.342 | 0.050", "1.00 | 3.63 | 0.645 | 0.000", "1.42 | 5.16 | 1.426 | 0.165", "1.80 | 6.52 | 2.429 | 0.618", "2.18 | 7.91 | 3.782 | 1.414", "2.57 | 9.33 | 5.535 | 2.617"]}, "host_crystal": {"primitive_cell_Å": ["5.1136 0.0000 -0.0068", "0.0000 5.1816 0.0000", "-0.8647 0.0000 5.2237"], "supercell_matrix": [[-1, 2, -1], [1, 2, 1], [2, -1, -1]], "nearest_image_Å": 12.4, "means_over_directions_in_r²SCAN": {"optical_permittivity": 4.55, "static_permittivity": 17.6, "mean_longitudinal_optical_phonon_meV": 83}, "masses_of_one_band_and_valley_in_HSE06": {"electron": {"density_of_states": 1.6, "harmonic_mean": 1.3}, "hole": {"density_of_states": 3.1, "harmonic_mean": 2.7}}}, "notes_on_the_results": {"notes_with_values_in_HSE06_unless_they_name_another_method": ["This F_O–La_Hf(-1) lies 0.17 eV above the lowest that was found at that charge, and so is metastable. The level between the two charges' lowest states is at 5.53 eV from the valence band's edge.", "F_O–La_Hf(-1) is never the lowest charge (a negative U), by at least 0.06 eV: 0 and -2 are equal at 5.59 eV from the valence band's edge.", "In F_O–La_Hf(-2), F has left its site."]}, "run_times": ["HSE06 relaxation and search for lower electronic states in our DFT code, 4 runs (144 atoms): 35 to 51 s each on one H100.", "HSE06 in our DFT code: both charges' relaxations, the points of both curves, and the searches for lower electronic states (144 atoms): 241 s on one H100.", "HSE06 relaxation of the perfect supercell, and band edges in the primitive cell, in our DFT code (144 atoms): 19 s on one H200.", "HSE06 electron–phonon couplings with the band edges in our DFT code (144 atoms): 69 s on one H100.", "DD-r²SCAN in our DFT code: both charges' relaxations, the points of both curves, and the searches for lower electronic states (144 atoms): 388 s on one H100.", "DD-r²SCAN relaxation of the perfect supercell, and band edges in the primitive cell, in our DFT code (144 atoms): 26 s on one H200.", "HISS in our DFT code: both charges' relaxations, the points of both curves, and the searches for lower electronic states (144 atoms): 332 s on one H100.", "HISS relaxation of the perfect supercell, and band edges in the primitive cell, in our DFT code (144 atoms): 49 s on one H200.", "r²SCAN in our DFT code: both charges' relaxations, the points of both curves, and the searches for lower electronic states (144 atoms): 1,762 s on 32 vCPUs (Intel Xeon 6975P-C).", "r²SCAN relaxation of the perfect supercell, and band edges in the primitive cell, in our DFT code (144 atoms): 21 s on 32 vCPUs (AMD EPYC)."]}